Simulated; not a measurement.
{"formula": "La3Ga5SnO14", "space_group": "P321", "property": "pair of antisites", "of": {"defect": "Ga and Sn on each other's sites", "charge": 0}, "method": {"name": "r²SCAN supercell, relaxed in a fixed cell", "program": "dft", "known_error": "It wasn't checked against measurement; in our tests larger cells changed it by up to 0.52 eV, and may change it by more where the two atoms aren't neighbours or leave their sites."}, "notes": ["Two nearby atoms of unlike elements, from among Ga, La and Sn, were exchanged in a supercell of 138 atoms that repeats every 10.3 Å, and all atoms were relaxed in the fixed cell.", "Only the neutral defect was calculated, though in a crystal with a gap a charged one may cost less.", "An element's sites are numbered in the order in which the structure lists them.", "The values leave out spin–orbit coupling.", "The remaining notes are on the crystal's structure and ground state.", "The gap in r²SCAN is typically 20 to 30% too narrow, by our tests."], "structure": {"cell": {"a": 8.281, "c": 5.167}, "sites": [["La", "3e", 0.4279, 0, 0], ["Ga", "2d", "1/3", "2/3", 0.4697], ["Ga", "3f", 0.7558, 0, 0.5], ["Sn", "1a", 0, 0, 0], ["O", "2d", "1/3", "2/3", 0.8191], ["O", "6g", 0.0828, 0.2266, 0.7585], ["O", "6g", 0.147, 0.6886, 0.3049]], "relaxed_in": "r²SCAN", "starting_structure": "a measured one from the Crystallography Open Database"}, "values": {"energy_to_exchange_two_nearby_atoms_eV": 0.63}, "ground_state": {"method": "r²SCAN", "program": "dft", "energy_above_hull_meV_per_atom": 0, "magnetic_order": "none"}, "notes_on_the_results": {"notes": ["The cheapest pair is Ga2–Sn (3.28 Å), whose exchange takes 0.63 eV.", "The mean distance to the atoms that were nearest to each site goes from 1.85 to 2.00 Å with Sn on Ga2's site (4 O) and from 2.06 to 2.02 Å with Ga on Sn's site (6 O, which end at 1.95 to 2.27 Å). The distances that shorten by 0.4 Å or more, to under 3.6 Å, are 1 O–Sn from 2.75 to 2.17 Å, 1 O–Sn from 2.75 to 2.28 Å and 1 O–O from 4.21 to 3.51 Å.", "The crystal's gap in r²SCAN is 4.12 eV, and the swap leaves no level deep in it, and no free electrons or holes.", "A learned potential (PET-OMat) finds the crystal itself ready to distort, which may be its own error, so DFT started from the undistorted crystal. Other minima weren't looked for, and one may be lower. Also relaxed: Ga1–Sn (5.51 Å), 1.03 eV higher; Ga1–Sn (5.36 Å), 1.10 eV higher; Ga2–La (4.02 Å), 2.94 eV higher; Ga2–La (3.75 Å), 3.03 eV higher; Ga1–La (3.68 Å), 3.21 eV higher; Ga1–La (3.46 Å), 3.56 eV higher; La–Sn (3.54 Å), 3.96 eV higher."]}, "run_times": {"this_property": ["The learned potential PET-OMat, relaxations of a supercell with an antisite pair (138 atoms, 8 defect positions): 2.3 min on 16 vCPUs (AMD EPYC).", "r²SCAN relaxation in a fixed cell, 9 runs (138 atoms, 2×2×2 k-mesh): from 2.3 min (6 steps) to 4.4 min (12 steps) on 16 vCPUs (AMD EPYC), summing to 28 min.", "r²SCAN single point, 18 runs (138 atoms): from 69 s (12 k-points) to 2.8 min (2×2×2 k-mesh, spin-polarised) on 16 vCPUs (AMD EPYC), summing to 36 min.", "r²SCAN single point, 2 runs (23 atoms): 21 s (48 k-points) and 26 s (72 k-points) on 4 vCPUs (AMD EPYC).", "Together these used 18 vCPU-hours.", "Its runs, timed or not, include those on the perfect crystal."]}}